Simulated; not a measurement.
{"property": "capture of carriers at a defect's level", "host": "monoclinic HfO₂", "formula": "HfO2", "space_group": "P2_1/c", "defect": "Al on a site of Hf next to Al on a site of Hf", "symbol": "Al_Hf–Al_Hf", "level": "(0/-1)", "series": ["Capture at the levels of Al_Hf–Al_Hf in monoclinic HfO₂", "Capture at the (0/-1) level of Al_Hf in monoclinic HfO₂, alone and with a neighbouring defect"], "method": "Every value is calculated by DFT, and not measured, in our plane-wave PAW DFT code. Each is under its method's name: the screened hybrid HSE06; DD-r²SCAN, which is r²SCAN with a share of 1/ε∞ = 0.22 of unscreened exact exchange; the middle-range hybrid HISS; or plain r²SCAN, whose gap is too narrow. The cell has 144 sites, on r²SCAN's lattice, with one mean-value k-point and smooth cutoffs centred on 510 eV (HSE06 and HISS) and 540 eV (DD-r²SCAN and r²SCAN). Each charge's start came from a search of many sites, shapes and spins in r²SCAN and HSE06, on an earlier build. HSE06 relaxed those starts. To find two states that a downhill path joins, one charge's structure is then given the other charge and relaxed. Each method relaxed both states at those spins, and followed each along the line through the minima, with closed shells kept unpolarised. Lower electronic states were searched for at both minima's structures, and not at the other points. The points take a looser SCF tolerance than the default, which moved a test's energy by under 0.2 meV. Where the carrier leaves its orbital on the defect, the difference of the two curves is extended as a straight line. Levels have Kumagai and Oba's correction (Phys. Rev. B 89, 195205), and count from that method's own band edges. The ions beyond the cell are added, as a second vibration that a point charge displaces, to the relaxation energies, Huang–Rhys factors, light, barriers and cross-sections. Cross-sections follow Alkauskas, Yan and Van de Walle (Phys. Rev. B 90, 075202), on each method's anharmonic curves. All take HSE06's electron–phonon coupling with the bands within 26 meV of the edge, uncorrected for the cell's charge, and a point charge's Sommerfeld factor at HSE06's harmonic mean mass. That analysis is by our own code. There is no spin–orbit coupling, dispersion term, vibrational entropy or narrowing of the gap by vibrations.", "lab_check": {"result": "This kind missed most of the marks that were set before it was compared with measurements. Only its levels passed. The figures are HSE06's, mostly for Si, Ge and GaN, and no gate oxide or silicon nitride was checked.", "levels": "Passed in HSE06 and DD-r²SCAN, and missed in the other two. 55 of 57 were found, and missed by 0.13 eV on average (10% of the gap), and by up to 0.67. DD-r²SCAN's missed by 0.13, HISS's by 0.18 and r²SCAN's by 0.28. Differences within a host missed by 0.14 eV, which is 90% of their mean size, though those over 0.2 eV had the right sign in 93% of pairs. The only three in oxides (Ga₂O₃ and ZnO) were all about 0.4 eV too shallow (34 to 71% of their depth). HSE06's gaps of GaN and AlN are 8% too narrow, and the other hybrids' 5 to 16% too wide. Oxides' gaps may be further off.", "relaxation_energies": "Missed. 20 were too large by 0.17 eV on average (53% of the measured mean), as an offset and not a factor, and the other hybrids' were larger still. In GaN about 0.07 eV of that comes from how the measured ones are defined. Changes within a host were good to 28%, and those over 0.1 eV had the right sign in 96% of pairs. Ten phonon energies were 37% too low, largely as they leave out the ions beyond the cell.", "light": "Missed. All 16 energies were too low, by 0.45 eV on average (17%; DD-r²SCAN's missed by 12% and HISS's by 11%) and by up to 1.3 in ZnO, though changes over 0.2 eV within a host all had the right sign. Ten widths in GaN were within 11% on average, but their order was unreliable.", "cross_sections": "Missed badly. 30 of 44 got a value. The 16 that release under three times their relaxation energy were off by a median factor of 10, and by up to 10⁵. The other 14 were off by a median factor of about 6,000, and by up to 10¹⁰ or more, nearly all too low, as were all 7 at attractive centres.", "barriers": "Missed. The cross-sections' own had a value for only 11, which missed by 0.02 eV on average, or as much as their size. Of the 16 classical barriers on the curves, 8 were under 0.1 eV, and the rest were 0.12 to 2.3 eV. So a high barrier or a small cross-section here doesn't show that the real capture is slow."}, "known_error": "A random sample, of 69 levels of 25 defects, was repeated in HSE06 in a cell about twice as large, at one k-point. In gaps over 2 eV the levels moved by 0.3% of the gap on average, the relaxation energies by 1.5% of their mean and the barriers by 5% of theirs. In narrower gaps those were 1.3%, 7% and 27%, the last mostly in a few cases. Cross-sections typically moved under twofold, but at worst by over 10⁵ (in Ge). By the later, fuller set of those repeats, about one in nine distances between the minima, and one in seven Huang–Rhys factors, moved by 10% or more. Searching 26 crossings in all coordinates changed their barriers by about 20% of their mean, and lowered 5 by over 0.1 eV. In a small cell, VASP's HSE06 repeated 172 sums of the two relaxation energies to 0.3% of their mean in the wider gaps, and to 0.5% in the narrower. In one more it ended in another electronic state, and was 55% higher. A barrier that rests on an extended curve is rough. Searching 61 defects again, with three times the random moves, found a lower state at 7 of their 183 stable charges (4%).", "definitions": "Q is the mass-weighted distance along the straight line from the higher charge's minimum (x = 0) to the lower's (x = 1). A charge's relaxation energy is its energy at the other's structure above its own minimum. Its phonon energy is from the cell's curvature along Q about that minimum, and its Huang–Rhys factor counts the phonons in its relaxation. A barrier on the curves is the least classical energy at which the two states meet, with the carrier at its band's edge. Tunnelling or a crossing off the line can make a real activation energy far lower, and a repulsive centre's field adds to it. Marcus's is (released − λ)²/4λ, for the mean relaxation energy λ, where the two are within twofold. A capture is inverted if it releases more than the final charge's relaxation energy. Light's energies are vertical ones, between the level and that band's edge. They're given where they lie in the gap and both charges keep the carrier on the defect, and don't show that it glows. A width is at half height, for a Gaussian. It takes one vibration along the line for all those in the cell, and so is narrower than they would give wherever soft and stiff ones both take part. A cross-section is for direct capture by many phonons alone, into one final structure, and is the coefficient over √(3kT/m), with the density-of-states mass. It leaves out capture through excited or hydrogen-like states, other vibrations, Auger capture and light, so a real one can be far larger. The carrier is taken to be in its band, though many oxides trap holes by themselves. A host's atom between the sites, with an empty site beside it, has sometimes just swung aside by about 1 Å, with its bonds whole. A small v is a vacancy.", "notes_with_values_in_HSE06_unless_they_name_another_method": ["In this host HSE06 traps a hole with no defect, about 0.11 eV from its band's edge. So a defect binds one only by as much as its level is deeper than that.", "Some of these results are doubtful; see the notes after them."], "band_gap_eV": {"HSE06": 5.72, "DD-r²SCAN": 6.58, "HISS": 6.58, "r²SCAN": 4.59}, "level_above_valence_band_eV": {"HSE06": 2.41, "DD-r²SCAN": 2.67, "HISS": 2.99, "r²SCAN": 1.31}, "distance_between_the_minima_u½Å": {"HSE06": 4.54, "DD-r²SCAN": 5.48, "HISS": 5.73, "r²SCAN": 4.75}, "longest_move_of_an_atom_Å": {"HSE06": 0.48, "DD-r²SCAN": 0.6, "HISS": 0.64, "r²SCAN": 0.51}, "part_of_each_relaxation_energy_from_ions_beyond_the_cell_eV": 0.28, "states": [{"charge": 0, "net_spin_μB": 0, "structure_in_HSE06": "One Al lies 0.39 Å from a 7-fold site of Hf, with 6 O at 1.83 to 2.20 Å. One Al lies 0.39 Å from a 7-fold site of Hf, with 6 O at 1.83 to 2.20 Å. Those two atoms are 4.33 Å apart. Of the host's other atoms, these have drawn together: O–O from 2.57 to 1.44 Å. Of the host's other atoms, these have drawn apart: O–Hf from 2.24 to 3.00 Å and Hf–O from 2.24 to 3.00 Å.", "relaxation_is_a_rough_one_from_an_extended_curve_in": "r²SCAN", "relaxation_energy_eV": {"HSE06": 3.0, "DD-r²SCAN": 3.39, "HISS": 4.17, "r²SCAN": 2.05}, "phonon_energy_meV": {"HSE06": 60, "DD-r²SCAN": 61, "HISS": 66, "r²SCAN": 55}, "Huang_Rhys_factor": {"HSE06": 49.0, "DD-r²SCAN": 54.0, "HISS": 62.0, "r²SCAN": 35.0}}, {"charge": -1, "net_spin_μB": 1, "structure_in_HSE06": "One Al lies on a 7-fold site of Hf, with 6 O at 1.86 to 2.23 Å. One Al lies on a 7-fold site of Hf, with 6 O at 1.86 to 2.23 Å. Those two atoms are 4.09 Å apart.", "relaxation_is_a_rough_one_from_an_extended_curve_in": "HSE06, DD-r²SCAN, HISS and r²SCAN", "relaxation_energy_eV": {"HSE06": 4.15, "DD-r²SCAN": 4.35, "HISS": 4.7, "r²SCAN": 3.88}, "phonon_energy_meV": {"HSE06": 31, "DD-r²SCAN": 27, "HISS": 29, "r²SCAN": 28}, "Huang_Rhys_factor": {"HSE06": 130.0, "DD-r²SCAN": 160.0, "HISS": 150.0, "r²SCAN": 130.0}}], "electron_capture": {"reaction": "Al_Hf–Al_Hf(0) + e⁻ → Al_Hf–Al_Hf(-1)", "centre": "neutral", "energy_released_eV": {"HSE06": 3.31, "DD-r²SCAN": 3.91, "HISS": 3.59, "r²SCAN": 3.27}, "barrier_rests_on_an_extended_curve_in": "HSE06, DD-r²SCAN, HISS and r²SCAN", "barrier_on_the_curves_eV": {"HSE06": 0.06, "DD-r²SCAN": 0.02, "r²SCAN": 0.03}, "Marcus's_barrier_eV": {"HSE06": 0.0, "DD-r²SCAN": 0.0, "HISS": 0.04, "r²SCAN": 0.01}, "no_cross_section": "No usable electron–phonon coupling was obtained."}, "hole_capture": {"reaction": "Al_Hf–Al_Hf(-1) + h⁺ → Al_Hf–Al_Hf(0)", "centre": "attractive", "energy_released_eV": {"HSE06": 2.41, "DD-r²SCAN": 2.67, "HISS": 2.99, "r²SCAN": 1.31}, "barrier_on_the_curves_eV": {"HSE06": 0.09}, "Marcus's_barrier_eV": {"HSE06": 0.09, "DD-r²SCAN": 0.09, "HISS": 0.12, "r²SCAN": 0.23}, "no_cross_section": "No usable electron–phonon coupling was obtained."}, "agreement_between_methods": {"the_level_lies": {"in the gap's lower half": "HSE06, DD-r²SCAN, HISS and r²SCAN"}, "the_lower_barrier_on_the_curves_is": {"neither, within 0.05 eV or both too high": "HSE06", "the electron's": "DD-r²SCAN, HISS and r²SCAN"}, "the_electron's_capture_is": {"not inverted": "HSE06, DD-r²SCAN, HISS and r²SCAN"}, "the_hole's_capture_is": {"not inverted": "HSE06, DD-r²SCAN, HISS and r²SCAN"}, "range_of_λ_among_the_hybrids_as_percent_of_its_mean": 22}, "atoms_in_HSE06": {"orbital_that_takes_the_carrier": "By Löwdin's projections at x = 0.4 and one k-point, which can make like atoms differ, it has 41% on O6 (mostly p) and 41% on O5 (mostly p), and 1% on the half of the atoms that is furthest from the defect.", "bonds_and_near_distances_that_change_most_Å_from_0_to_-1": ["O5–O6 1.441 → 2.274", "O5–Hf3 3.004 → 2.462", "Hf4–O6 3.004 → 2.462", "Hf2–O6 2.371 → 2.184", "O5–Hf1 2.371 → 2.184", "O13–Hf3 1.980 → 2.052"], "columns": "atom | place at x = 0, in Å from the defect's middle | move to x = 1, in Å | moments at x = 0 and 1, in μB | Bader charges likewise", "nearest_atoms": ["Al1 | -1.09 0.27 -1.85 | 0.01 -0.10 0.12 | 0.00 0.00 | 2.59 2.59", "Al2 | 1.09 -0.27 1.85 | -0.01 0.10 -0.13 | 0.00 0.00 | 2.59 2.59", "O1 | -1.67 0.87 -3.48 | 0.01 -0.03 0.07 | 0.00 0.00 | -1.47 -1.45", "O2 | 1.67 -0.87 3.48 | -0.01 0.03 -0.07 | 0.00 0.00 | -1.47 -1.45", "O3 | 2.58 0.85 1.86 | 0.04 0.02 -0.01 | 0.00 0.01 | -1.46 -1.45", "O4 | -2.58 -0.85 -1.87 | -0.04 -0.02 0.01 | 0.00 0.01 | -1.46 -1.45", "O5 | 0.22 0.54 0.42 | 0.18 0.45 -0.03 | 0.00 0.45 | -0.83 -1.19", "O6 | -0.22 -0.55 -0.42 | -0.18 -0.45 0.03 | 0.00 0.45 | -0.83 -1.19", "O7 | -1.91 1.64 -0.84 | -0.01 -0.04 0.03 | 0.00 0.00 | -1.46 -1.47", "O8 | 1.91 -1.64 0.84 | 0.01 0.04 -0.03 | 0.00 0.00 | -1.46 -1.47", "O9 | 0.55 1.31 -2.40 | 0.01 -0.06 0.01 | 0.00 0.00 | -1.48 -1.48", "O10 | -0.55 -1.31 2.40 | -0.01 0.06 -0.01 | 0.00 0.00 | -1.48 -1.48", "O11 | -0.14 1.33 2.74 | -0.03 0.01 0.05 | 0.00 0.01 | -1.43 -1.42", "O12 | 0.14 -1.33 -2.74 | 0.03 -0.01 -0.05 | 0.00 0.01 | -1.43 -1.42", "Hf1 | -1.30 2.25 1.06 | 0.04 -0.01 0.02 | 0.00 0.01 | 2.77 2.77", "Hf2 | 1.30 -2.25 -1.07 | -0.04 0.01 -0.02 | 0.00 0.01 | 2.77 2.77", "Hf3 | 1.38 2.82 -1.17 | -0.06 -0.09 0.07 | 0.00 0.00 | 2.74 2.76", "Hf4 | -1.38 -2.82 1.17 | 0.06 0.09 -0.07 | 0.00 0.00 | 2.74 2.76", "O13 | 2.51 4.29 -1.85 | -0.03 -0.04 0.03 | 0.00 0.00 | -1.35 -1.36"]}, "curves_in_HSE06": {"columns": "x | Q in u½Å | the cell's energy in eV above its own minimum, of Al_Hf–Al_Hf(0) | of Al_Hf–Al_Hf(-1). Brackets mark a point that the curve leaves out, as one charge's electrons are changing their state there or before it, and a dash one that wasn't obtained.", "points": ["-0.45 | -2.04 | 2.625 | –", "-0.35 | -1.57 | 1.429 | –", "-0.24 | -1.09 | 0.627 | –", "-0.15 | -0.68 | 0.224 | (3.654)", "0.00 | 0.00 | 0.000 | (3.367)", "0.20 | 0.91 | 0.278 | 2.322", "0.40 | 1.82 | 0.898 | 1.166", "0.60 | 2.72 | 1.621 | 0.454", "0.80 | 3.63 | 2.271 | 0.101", "1.00 | 4.54 | 2.713 | 0.000", "1.23 | 5.58 | (2.983) | 0.116", "1.52 | 6.92 | (3.281) | 0.603", "1.79 | 8.14 | (3.820) | 1.409", "2.08 | 9.44 | – | 2.713"]}, "host_crystal": {"primitive_cell_Å": ["5.1136 0.0000 -0.0068", "0.0000 5.1816 0.0000", "-0.8647 0.0000 5.2237"], "supercell_matrix": [[-1, 2, -1], [1, 2, 1], [2, -1, -1]], "nearest_image_Å": 12.4, "means_over_directions_in_r²SCAN": {"optical_permittivity": 4.55, "static_permittivity": 17.6, "mean_longitudinal_optical_phonon_meV": 83}, "masses_of_one_band_and_valley_in_HSE06": {"electron": {"density_of_states": 1.6, "harmonic_mean": 1.3}, "hole": {"density_of_states": 3.1, "harmonic_mean": 2.7}}}, "notes_on_the_results": {"notes_with_values_in_HSE06_unless_they_name_another_method": ["At the other charge's structure Al_Hf–Al_Hf(0) has a lower electronic state than the one whose values are given: by 0.61 eV in HSE06 (net spin 0 μB), 1.03 eV in DD-r²SCAN (net spin 0 μB) and 1.38 eV in HISS (net spin 0 μB).", "This Al_Hf–Al_Hf(-1) lies 0.03 eV above the lowest that was found at that charge. The level between the two charges' lowest states is at 2.38 eV from the valence band's edge.", "Al_Hf–Al_Hf(-1) is never the lowest charge (a negative U), by at least 0.59 eV: 0 and -2 are equal at 1.79 eV from the valence band's edge.", "In HISS an atom moves by over 0.6 Å, so one straight vibration describes the change only roughly."]}, "run_times": ["HSE06 relaxation and search for lower electronic states in our DFT code, 3 runs (144 atoms): 34 to 65 s each on one H100.", "HSE06 in our DFT code: both charges' relaxations, the points of both curves, and the searches for lower electronic states (144 atoms): 271 s on one H100.", "HSE06 relaxation of the perfect supercell, and band edges in the primitive cell, in our DFT code (144 atoms): 19 s on one H200.", "HSE06 electron–phonon couplings with the band edges in our DFT code (144 atoms): 70 s on one H100.", "DD-r²SCAN in our DFT code: both charges' relaxations, the points of both curves, and the searches for lower electronic states (144 atoms): 401 s on one H100.", "DD-r²SCAN relaxation of the perfect supercell, and band edges in the primitive cell, in our DFT code (144 atoms): 17 s on one H200.", "HISS in our DFT code: both charges' relaxations, the points of both curves, and the searches for lower electronic states (144 atoms): 455 s on one H100.", "HISS relaxation of the perfect supercell, and band edges in the primitive cell, in our DFT code (144 atoms): 49 s on one H200.", "r²SCAN in our DFT code: both charges' relaxations, the points of both curves, and the searches for lower electronic states (144 atoms): 1,472 s on 32 vCPUs (Intel Xeon 6975P-C).", "r²SCAN relaxation of the perfect supercell, and band edges in the primitive cell, in our DFT code (144 atoms): 20 s on 32 vCPUs (AMD EPYC)."]}